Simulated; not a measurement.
{"formula": "Tl2TcClF5", "space_group": "I4mm", "property": "relaxed structure and formation energy", "method": {"name": "r²SCAN", "program": "our DFT code", "known_error": "On oxides and halides in our tests, it missed measured formation enthalpies by 0.07 eV per atom and volumes by 1% on average. Its competing phases and elements may have used any of our builds. Put on one zero, their energies agreed within 0.13 meV per atom in nine of ten, but about one magnetic run in fifty ended in another state."}, "notes": ["A learned potential took the relaxation's first steps, and DFT finished it. No distortion of lower symmetry was looked for, except any that an order of spins or orbitals brings, so the crystal may be unstable against one.", "The values with spin–orbit coupling rest on a further run, with no atom moved and the spins started along c. All the others leave it out. In our tests on six compounds, our DFT code and VASP differed by 0.01 eV per atom on average in the coupling's effect on the formation energy.", "The hull is built from a list of measured and predicted phases of these elements, in the same method. Most of those were relaxed by a learned potential and then loosely by DFT, which in a few left the potential's cell as it was.", "In our tests the cohesive energies of 22 transition metals missed by 0.4 eV per atom on average, and a compound carries its elements' errors in proportion.", "Without spin–orbit coupling, which lowers free atoms of Tl, Pb, Bi and Po, the cohesive energy is too high.", "The density takes Tc's mass number as 98.", "A label such as F1 counts that element's sites, in the structure's order.", "The formation energy is relative to hcp Tl, hcp Tc, Cl₂ molecules and F₂ molecules.", "Our list of phases has no other structure of this formula, so none was compared.", "Technetium has no stable isotope, so this crystal is radioactive.", "Its gap is called direct or indirect in the zone of the magnetic cell, which is twice as large as the crystal's primitive cell and folds its bands.", "With spin–orbit coupling a gap in r²SCAN is usually too narrow, so it needn't be nearer the real one than the gap without.", "r²SCAN can choose the wrong magnetic order, or give one to a crystal that really has none."], "caution": "Some of these results are doubtful; see the notes after them.", "structure": {"cell": {"a": 6.467, "c": 8.357}, "sites": [["Tl", "4b", 0, 0.5, 0], ["Tc", "2a", 0, 0, 0.2481], ["Cl", "2a", 0, 0, 0.9665], ["F", "2a", 0, 0, 0.4794], ["F", "8c", 0.2124, 0.2124, 0.2501]], "relaxed_in": "r²SCAN", "before_relaxation": {"source": "a calculated one from the Alexandria database", "space_group": "I4mm", "cell": {"a": 6.565, "c": 8.706}, "sites": [["Tl", "4b", 0, 0.5, 0], ["Tc", "2a", 0, 0, 0.2424], ["Cl", "2a", 0, 0, 0.9705], ["F", "2a", 0, 0, 0.4683], ["F", "8c", 0.2121, 0.2121, 0.2439]]}}, "values": {"formation_energy_eV_per_atom": -2.109, "energy_above_hull_meV_per_atom": 34, "cohesive_energy_eV_per_atom": 3.9, "band_gap_eV": 2.59, "gap_is_direct": false, "least_direct_gap_eV": 2.63, "density_g_per_cm3": 6.05, "volume_Å3_per_atom": 19.41, "magnetic_order": "antiferromagnetic", "kind_of_order_is_decided_in_this_method": true, "net_moment_μB_per_formula_unit": 0.0, "formation_energy_with_spin_orbit_eV_per_atom": -2.064, "band_gap_with_spin_orbit_eV": 2.49, "dimensions_of_bonding": 3, "is_polar": true, "nearest_neighbours_Å": {"Tc–F": 1.93, "Tc–Cl": 2.35, "Tl–F": 3.12}, "neighbours": {"Tl": "10 F (8 at 3.12 and 2 at 3.24 Å) and 2 Cl at 3.25 Å", "Tc": "5 F (1 at 1.93 and 4 at 1.94 Å) and 1 Cl at 2.35 Å [TcF₅Cl octahedron]", "Cl": "1 Tc at 2.35 Å and 4 Tl at 3.25 Å", "F1": "1 Tc at 1.93 Å and 4 Tl at 3.24 Å", "F2": "1 Tc at 1.94 Å and 4 Tl at 3.12 Å"}, "shortest_distances_of_other_pairs_Å": {"Tl–Tc": 3.84}, "lowest_mixture_of_other_formulas": [{"formula": "Tl2TcF6", "space_group": "P-3m1", "share_of_atoms": 0.833, "formation_energy_eV_per_atom": -2.334, "structure_is_from": "OQMD"}, {"formula": "Tl2TcCl6", "space_group": "Fm-3m", "share_of_atoms": 0.167, "formation_energy_eV_per_atom": -1.189, "structure_is_from": "Alexandria"}], "energy_above_that_mixture_meV_per_atom": 34}, "notes_on_the_results": {"notes": ["Through its 2 Cl and 10 F, Tl shares faces with 6 Tl and 4 Tc, and corners with 12 Tl. Through its 1 Cl and 5 F, Tc shares faces with 8 Tl.", "Without a U, the gap in r²SCAN of a compound with moments on an open d shell can be several times too narrow."]}, "run_times": {"relaxation_and_ground_state": ["The learned potential PET-MAD, first guess at the structure, which DFT may not use (9 atoms): 12 s on 4 vCPUs (AMD EPYC).", "Our DFT code, r²SCAN single point, 7 runs: from 6 s (9 atoms, 75 k-points, light settings) to 17 s (18 atoms, 32 k-points, spin-polarised, light settings) on 4 vCPUs (Intel Xeon), summing to 80 s.", "Our DFT code, r²SCAN relaxation (9 atoms, 75 k-points, spin-polarised, 8 steps): 41 s on 4 vCPUs (Intel Xeon).", "Our DFT code, r²SCAN relaxation, 2 runs (spin-polarised, 2 steps): 7 s (9 atoms, 192 k-points) and 14 s (18 atoms, 96 k-points) on 16 vCPUs (Intel Xeon).", "Our DFT code, r²SCAN single point with band energies, 2 runs (18 atoms, 96 k-points, spin-polarised): 12 s (bands at 30 k-points) and 28 s (bands at 43 k-points) on 16 vCPUs.", "Our DFT code, r²SCAN single point with band energies (18 atoms, 3×3×3 k-mesh, bands at 13 k-points, spin-polarised): 39 s on 4 vCPUs (Intel Xeon).", "Our DFT code, r²SCAN+SOC single point with band energies, 2 runs (18 atoms, 3×3×3 k-mesh): 28 s (bands at 13 k-points) and 36 s (with a search for the band edges over many further k-points) on 16 vCPUs (Intel Xeon).", "Together these used 45 vCPU-minutes."]}}